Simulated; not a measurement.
{"formula": "K2NpMoO6", "space_group": "I4/mmm", "property": "Mössbauer parameters", "of": {"nucleus": "237Np"}, "method": {"name": "r²SCAN", "program": "dft", "known_error": "In our tests its isomer shifts missed 6 measured ones by 6 mm/s on average, of a range of 92."}, "notes": ["The parameters are for atoms at rest. They are calculated with harder PAW data than usual. Velocities are for the γ ray of 59.54 keV. They are calculated without the U, on the structure and in the magnetic order that r²SCAN+U gave. The coupling is eQVzz, for the ground level's tabulated quadrupole moment Q of +3886 mb (Stone, IAEA, INDC(NDS)-0833, 2021).", "The isomer shift is against NpAl₂, from the density at the nucleus by a straight line that is fitted to the measured shifts of 6 sites. So few sites, of which only one is in a metal, make the known error itself unsure. The one of Np(VI) was missed by 16 mm/s when it was left out of the fit. We haven't compared this nucleus's calculated couplings with measured ones.", "Spin–orbit coupling is left out, which can move the gradients at and beside Np. In our tests it moved some heavy elements' by next to nothing, and Bi's in Bi₂Se₃ by over half.", "The gradients are those of the magnetic state, whose order, uneven filling of the orbitals or slight distortion can give a site a gradient or an asymmetry that the structure's symmetry forbids.", "The remaining notes are on the crystal's structure and ground state.", "The ground state's moments on neptunium are the spins alone, without the orbital moments that spin–orbit coupling brings. The real moments on neptunium, and their order, may be quite different, or they may vanish.", "The gap in r²SCAN+U may be too narrow, but a U on Mo or W can also open a gap in a crystal that is really a metal.", "r²SCAN+U can choose the wrong magnetic order, or give one to a crystal that really has none.", "With a U, an order of the d orbitals can distort a crystal far more than it really does."], "caution": "Some of these results are doubtful; see the notes after them.", "values": {"sites": {"Np": {"isomer_shift_mm_per_s": -54, "quadrupole_coupling_mm_per_s": null}}}, "structure": {"cell": {"a": 5.806, "c": 8.22}, "sites": [["K", "4d", 0, 0.5, 0.25], ["Np", "2a", 0, 0, 0], ["Mo", "2b", 0, 0, 0.5], ["O", "4e", 0, 0, 0.2452], ["O", "8h", 0.2567, 0.2567, 0]], "relaxed_in": "r²SCAN+U (U = 1 eV on Np and 2.7 eV on Mo)", "starting_structure": "a calculated one from the Alexandria database"}, "ground_state": {"method": "r²SCAN+U", "program": "dft", "energy_above_hull_meV_per_atom": 168, "magnetic_order": "antiferromagnetic"}, "notes_on_the_results": {"notes": ["At Np the calculation gives a quadrupole coupling eQVzz of −4.05 mm/s, from Vzz = −2.07 along c (towards a neighbouring O) and η = 0, with Vzz in 10²¹ V/m².", "No quadrupole coupling is given as a value, since the f shell may be partly filled, and this calculation can't be relied on for which of its orbitals are filled.", "No hyperfine field is given, since at Np it usually comes mostly from the 5f electrons' orbital moment, which needs spin–orbit coupling.", "By the DFT code in r²SCAN the crystal is a metal, with moments of up to 0.86 μB, so these values are of another state than the DFT code's in r²SCAN+U.", "The remaining notes are on the crystal's structure and ground state.", "The crystal's structure is within 0.1 Å of space group Fm-3m.", "The crystal's relaxation began in space group Fm-3m with 10 atoms in the primitive cell, and didn't keep that symmetry.", "The electrons with a U may settle in several states, and this is the lowest that a search found in this cell."]}, "run_times": {"this_property": ["r²SCAN single point (20 atoms, 36 k-points, spin-polarised): 65 s on 4 vCPUs (Intel Xeon).", "r²SCAN single point (20 atoms, 360 k-points, spin-polarised): 62 s on 16 vCPUs (Intel Xeon).", "r²SCAN single point with electric field gradients, 2 runs (20 atoms, spin-polarised, 800 eV cutoff): 2.5 min (360 k-points) and 3.6 min (640 k-points) on 16 vCPUs (Intel Xeon).", "Together these used 2.0 vCPU-hours."]}}